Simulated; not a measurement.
{"formula": "Al4SnS7", "space_group": "Pc", "property": "lattice thermal conductivity", "of": {"temperature_K": 600}, "method": {"name": "the phonons' Boltzmann equation with three-phonon, four-phonon and isotope scattering, and wave-like tunnelling between branches, on forces from r²SCAN", "program": "The DFT code, phono3py 4.13 and FourPhonon 1.3, with our own scripts for the force constants", "known_error": "In our test of r²SCAN near 300 K on 7 crystals with such strongly damped phonons, it was typically a factor of 1.4 from the measured value, and mostly too low."}, "notes": ["The crystal is taken as perfectly ordered, and any mixing of its elements on one kind of site, as in a solid solution, would usually lower the conductivity, and greatly if their masses differ widely.", "The conductivity is a mean over directions, for the perfect lattice as it is at 0 K, whether or not that survives to this temperature.", "The force constants were fitted to the forces in 142 randomly displaced supercells, with Born charges found by perturbation theory with r²SCAN.", "The strongest bonds set the cubic forces' share, which says little of a loosely held atom.", "The carriers' medians are weighted by the heat that each mode carries, and that of the free path needn't be the product of the other two. These medians follow whichever modes still carry the heat, so more scattering can raise them.", "Branches are counted from the lowest at each wavevector.", "The phonons' mesh has 245 wavevectors, and a listed mode's share of the heat is that of all its equivalent wavevectors together. The modes nearest Γ also stand for the longer waves that the mesh misses, so their shares, and those of the lowest frequencies, depend on the mesh. The four-phonon rates are sampled at random, so the lifetime and share of a mode that is scattered mostly that way can be far off.", "Tunnelling between branches is in the conductivity, and is left out of the shares of the heat and of the medians.", "Wavevectors q are in the reciprocal axes of the conventional cell.", "The values leave out spin–orbit coupling.", "The remaining notes are on the crystal's structure and ground state.", "The gap in r²SCAN is typically 20 to 30% too narrow, by our tests."], "caution": "Some of these results are doubtful; see the notes after them.", "structure": {"cell": {"a": 7.304, "b": 6.405, "c": 12.457, "beta": 106.12}, "sites": [["Al", "2a", 0, 0.0602, 0], ["Al", "2a", 0.249, 0.424, 0.5068], ["Al", "2a", 0.3688, 0.2471, 0.2401], ["Al", "2a", 0.5043, 0.0725, 0.0016], ["Sn", "2a", 0.8462, 0.3676, 0.1958], ["S", "2a", 0.0922, 0.0666, 0.1895], ["S", "2a", 0.2184, 0.2433, 0.9328], ["S", "2a", 0.3605, 0.423, 0.6901], ["S", "2a", 0.47, 0.2592, 0.4339], ["S", "2a", 0.5983, 0.0612, 0.1912], ["S", "2a", 0.7328, 0.2526, 0.9565], ["S", "2a", 0.9667, 0.2685, 0.4374]], "relaxed_in": "r²SCAN", "starting_structure": "a guess, made by putting other elements into another crystal's structure, and relaxing or resizing it with learned potentials"}, "values": {"conductivity_W_per_m_K": 0.8, "conductivity_by_axis_W_per_m_K": null, "principal_conductivities_W_per_m_K": null, "isotopically_pure_conductivity_W_per_m_K": 0.8, "conductivity_in_100_nm_grains_W_per_m_K": 0.69, "frequency_below_which_heat_is_carried_in_100_nm_grains_cm-1": {"50%": 37, "90%": 293}, "percent_of_heat_by_the_lowest_three_branches_in_100_nm_grains": 59, "lattice_thermal_diffusivity_mm2_per_s": 0.47, "isochoric_heat_capacity_MJ_per_m3_K": 1.7, "heat_carriers": {"median_free_path_nm": 19, "median_speed_km_per_s": 2.3, "median_lifetime_ps": 8.0, "percent_of_heat_capacity_that_carries_half_the_heat": 0.25}, "frequency_below_which_heat_is_carried_cm-1": {"50%": 34, "90%": 240}, "percent_of_heat_by_frequency_cm-1": {"0 to 50": 70, "50 to 100": 8, "100 to 150": 5, "150 to 200": 4, "200 to 250": 3, "250 to 300": 1, "300 to 350": 4, "over 350": 3}, "percent_of_heat_by_branch": {"1": 16, "2": 30, "3": 21, "4": 3, "5": 1, "6": 0, "7 to 72": 28}, "modes_that_carry_the_most_heat": [{"branch": 3, "at": "q = (0, 1/7, 0)", "equivalent_wavevectors": 2, "frequency_cm-1": 34, "speed_km_per_s": 3.9, "lifetime_ps": 18, "percent_of_heat": 7.4}, {"branch": 2, "at": "q = (0, 0, 1/5)", "equivalent_wavevectors": 2, "frequency_cm-1": 14, "speed_km_per_s": 2.5, "lifetime_ps": 56, "percent_of_heat": 5.9}, {"branch": 3, "at": "q = (1/7, 0, 0)", "equivalent_wavevectors": 2, "frequency_cm-1": 35, "speed_km_per_s": 4.7, "lifetime_ps": 8.3, "percent_of_heat": 4.0}, {"branch": 2, "at": "q = (1/7, 1/7, −1/5)", "equivalent_wavevectors": 4, "frequency_cm-1": 32, "speed_km_per_s": 2.6, "lifetime_ps": 14, "percent_of_heat": 3.5}, {"branch": 2, "at": "q = (1/7, 1/7, 0)", "equivalent_wavevectors": 4, "frequency_cm-1": 30, "speed_km_per_s": 2.7, "lifetime_ps": 12, "percent_of_heat": 3.5}, {"branch": 2, "at": "q = (1/7, 0, −1/5)", "equivalent_wavevectors": 2, "frequency_cm-1": 22, "speed_km_per_s": 3.2, "lifetime_ps": 13, "percent_of_heat": 2.9}, {"branch": 1, "at": "q = (0, 0, 1/5)", "equivalent_wavevectors": 2, "frequency_cm-1": 12, "speed_km_per_s": 2.2, "lifetime_ps": 34, "percent_of_heat": 2.8}, {"branch": 2, "at": "q = (0, 1/7, 1/5)", "equivalent_wavevectors": 4, "frequency_cm-1": 27, "speed_km_per_s": 2.5, "lifetime_ps": 10.0, "percent_of_heat": 2.6}], "heat_capacity_weighted_anharmonic_linewidth_percent_of_frequency": 6.4, "that_linewidth_without_four_phonon_scattering_percent": 3.5, "cubic_forces_at_classical_thermal_displacements_percent_of_harmonic": 24, "four_phonon_percent_of_heat_carrying_phonons_scattering": 32, "tunnelling_percent_of_conductivity": 38}, "ground_state": {"method": "r²SCAN", "program": "dft", "energy_above_hull_meV_per_atom": 0, "magnetic_order": "none"}, "notes_on_the_results": {"notes": ["The direction of the lowest principal value lies along b.", "The values by direction aren't settled, since the mesh of phonons is too coarse for them.", "The conductivity would be 41% higher without four-phonon scattering, and unchanged in the relaxation-time approximation.", "Our own correction for the longest sound waves, which phono3py's mesh samples poorly, gives 12% of the conductivity.", "The grains' walls are taken to scatter every phonon. The conductivity in grains includes 0.30 W/(m K) of tunnelling, which was calculated again with the walls' scattering added to the modes' widths.", "Tunnelling isn't calculated again for the mean values without four-phonon scattering and with one isotope of each element, but is held at 0.30 W/(m K).", "By the fitted force constants, the lowest optical mode at Γ is 44 cm⁻¹, moving the atoms mostly along a, with 53% of its kinetic energy on Sn, 31% on S and 16% on Al; and the lowest mode of the waves that double the cell, at q = (0, 0, 1/2), is 29 cm⁻¹, moving the atoms mostly along a, with 45% of its kinetic energy on S, 34% on Sn and 22% on Al. Under 40 cm⁻¹ the fit can be off by tens of cm⁻¹, and can hide a weak instability. A mode can be low because its atoms are heavy, so these shares needn't show which atom is held most loosely.", "At 600 K its phonons are strongly damped. Heat then also shifts their frequencies, which is left out, and can change the value by a third or more.", "A separate calculation of its harmonic spectrum, by frozen waves, found no imaginary mode at its own wavevectors."]}, "run_times": {"this_property": ["Drawing of randomly displaced supercells: 4 s on 4 vCPUs (Intel Xeon).", "r²SCAN single point, 146 runs: from 7 s (72 atoms, 6 k-points) to 50 s (120 atoms, 4 k-points) on 16 vCPUs, summing to 41 min.", "r²SCAN DFPT permittivity and Born charges with their ground state (24 atoms, 24 k-points, further k-points of its own for the field's response): 32 s on 16 vCPUs (AMD EPYC).", "phono3py and FourPhonon, phonon Boltzmann transport with three-phonon scattering and randomly sampled four-phonon processes, after a fit of force constants to given forces (24 atoms, 245 three-phonon q-points): 19 min on 16 vCPUs (AMD EPYC).", "Together these used 16 vCPU-hours."]}}